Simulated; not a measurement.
{"formula": "Ni2RhSn4", "space_group": "R-3m", "property": "Mössbauer parameters", "of": {"nucleus": "119Sn"}, "method": {"name": "r²SCAN", "program": "dft", "known_error": "In our tests its isomer shifts missed 27 measured ones by 0.12 mm/s on average, and its splittings were typically a quarter off, and too large for tin(II)."}, "notes": ["The parameters are for atoms at rest. Velocities are for the γ ray of 23.87 keV. The splitting has the sign of eQVzz, for the excited level's tabulated quadrupole moment Q of −132 mb (Stone, IAEA, INDC(NDS)-0833, 2021). A site's number counts its element's sites in the structure's order.", "The isomer shift is against CaSnO₃ or SnO₂, from the density at the nucleus by a straight line that is fitted to the measured shifts of 27 sites. How well it ranks similar crystals hasn't been tested.", "Spin–orbit coupling is left out, which can move the gradients at and beside Sn. In our tests it moved some heavy elements' by next to nothing, and Bi's in Bi₂Se₃ by over half."], "values": {"sites": {"Sn1": {"isomer_shift_mm_per_s": 1.95, "quadrupole_splitting_mm_per_s": -0.39, "Vzz_1e21_V_per_m2": 4.67, "asymmetry": 0, "Vzz_axis": "along c (towards a neighbouring Ni)"}, "Sn2": {"isomer_shift_mm_per_s": 1.85, "quadrupole_splitting_mm_per_s": -0.95, "Vzz_1e21_V_per_m2": 11.4, "asymmetry": 0, "Vzz_axis": "along c"}}, "mean_isomer_shift_mm_per_s": 1.9}, "structure": {"cell": {"a": 4.095, "c": 27.221}, "sites": [["Ni", "6c", 0, 0, 0.0976], ["Rh", "3a", 0, 0, 0], ["Sn", "6c", 0, 0, 0.2001], ["Sn", "6c", 0, 0, 0.3814]], "relaxed_in": "r²SCAN", "starting_structure": "a calculated one from the Alexandria database"}, "ground_state": {"method": "r²SCAN", "program": "dft", "energy_above_hull_meV_per_atom": 52, "magnetic_order": "none"}, "notes_on_the_results": {"notes": ["By Löwdin's projections, Sn1's valence shell holds 1.46 s and 2.67 p electrons, of which the p orbital along the axis of Vzz holds 0.88 electrons, and the two across it 0.90 each on average; Sn2's valence shell holds 1.47 s and 2.60 p electrons, of which the p orbital along the axis of Vzz holds 0.79 electrons, and the two across it 0.90 each on average. These counts move charge from anions to cations, so they compare only between sites with like neighbours, and to about 0.03 electron. In our tests an imbalance of under 0.2 electron followed the gradient poorly. In a few test crystals an s electron was worth about +3.6 mm/s of shift, and a p electron −0.4."]}, "run_times": {"this_property": ["r²SCAN single point with electric field gradients (7 atoms, 3,267 k-points): 12 s on 16 vCPUs (AMD EPYC).", "r²SCAN single point with electric field gradients (7 atoms, 1,728 k-points): 26 s on 4 vCPUs (AMD EPYC).", "r²SCAN single point (7 atoms, 722 k-points): 20 s on 4 vCPUs (AMD EPYC).", "Together these used 6.3 vCPU-minutes."]}}